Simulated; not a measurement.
{"formula": "SrCa3Pb2", "space_group": "Pmc2_1", "property": "Bader charges", "method": {"name": "r²SCAN, with Bader's analysis of the density", "program": "our DFT code", "known_error": "In our tests on over 100 crystals, our DFT code's and VASP's mean charges of an element differed by 0.01 e in the median, and by about 0.3 e at most, in perchlorates, where our DFT code's match a calculation with all the electrons."}, "notes": ["Sites are numbered by element in the order of the structure's list, and are given only where an element's atoms differ by 0.05 e or more.", "A Bader charge is not an oxidation state: in a salt it's usually smaller, and in an alloy it also counts how the atoms share the space.", "Our own script averages the atoms' charges, and gives any maximum of the density on a bond between two like atoms of a non-metal or metalloid to those atoms.", "The values leave out spin–orbit coupling.", "The remaining notes are on the crystal's structure and ground state.", "The ground state's two gaps alone don't show whether spin–orbit coupling has inverted the bands.", "Without spin–orbit coupling, the gap in r²SCAN of a compound of Pb, Bi or Po can be far wider than the real one, as it is in PbTe and Bi₂Te₃.", "With spin–orbit coupling a gap in r²SCAN is usually too narrow, unless the bands are inverted, so it needn't be nearer the real one than the gap without."], "values": {"mean_charges_e": {"Sr": 1.31, "Ca": 1.31, "Pb": -2.62}, "charges_of_unlike_sites_e": {"Ca1": 1.3, "Ca2": 1.29, "Ca3": 1.35}, "mean_basin_volumes_Å3": {"Sr": 23.7, "Ca": 17.6, "Pb": 64.6}}, "structure": {"cell": {"a": 5.154, "b": 9.619, "c": 8.294}, "sites": [["Sr", "2a", 0, 0.0664, 0], ["Ca", "2a", 0, 0.3257, 0.3691], ["Ca", "2b", 0.5, 0.1828, 0.6719], ["Ca", "2b", 0.5, 0.4294, 0.0436], ["Pb", "2a", 0, 0.3602, 0.7608], ["Pb", "2b", 0.5, 0.1444, 0.2785]], "relaxed_in": "r²SCAN", "starting_structure": "a calculated one from the Alexandria database"}, "ground_state": {"method": "r²SCAN", "program": "our DFT code", "energy_above_hull_meV_per_atom": 5, "magnetic_order": "none"}, "run_times": {"this_property": ["Our DFT code, r²SCAN single point with Bader charges (12 atoms, 108 k-points): 42 s on 4 vCPUs (Intel Xeon)."]}}